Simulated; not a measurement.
{"formula": "NaAg2AsCl6", "space_group": "R3", "property": "Bader charges", "method": {"name": "r²SCAN+rVV10, with Bader's analysis of the density", "program": "our DFT code", "known_error": "In our tests on over 100 crystals, our DFT code's and VASP's mean charges of an element differed by 0.01 e in the median, and by about 0.3 e at most, in perchlorates, where our DFT code's match a calculation with all the electrons."}, "notes": ["A Bader charge is not an oxidation state: in a salt it's usually smaller, and in an alloy it also counts how the atoms share the space.", "Our own script averages the atoms' charges, and gives any maximum of the density on a bond between two like atoms of a non-metal or metalloid to those atoms.", "The remaining notes are on the crystal's structure and ground state.", "r²SCAN+rVV10 puts Cu's and Ag's filled d levels too high, so such a compound's gap is typically 1 to 2 eV too narrow, and can close."], "caution": "The crystal's structure or ground state is in some doubt; see the notes after the results.", "values": {"mean_charges_e": {"Na": 0.88, "Ag": 0.63, "As": 1.37, "Cl": -0.58}, "mean_basin_volumes_Å3": {"Na": 9.0, "Ag": 20.8, "As": 14.1, "Cl": 28.4}}, "structure": {"cell": {"a": 6.798, "c": 17.625}, "sites": [["Na", "3a", 0, 0, 0], ["Ag", "3a", 0, 0, 0.2013], ["Ag", "3a", 0, 0, 0.7286], ["As", "3a", 0, 0, 0.512], ["Cl", "9b", 0.0032, 0.711, 0.5941], ["Cl", "9b", 0.0349, 0.3377, 0.0977]], "relaxed_in": "r²SCAN+rVV10", "starting_structure": "a calculated one from the Alexandria database"}, "ground_state": {"method": "r²SCAN+rVV10", "program": "our DFT code", "energy_above_hull_meV_per_atom": 62, "magnetic_order": "none"}, "notes_on_the_results": {"notes": ["The remaining notes are on the crystal's structure and ground state.", "The crystal's relaxation moved far from the starting structure."]}, "run_times": {"this_property": ["Our DFT code, r²SCAN+rVV10 single point with Bader charges (10 atoms, 196 k-points): 45 s on 4 vCPUs (Intel Xeon)."]}}